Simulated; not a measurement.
{"formula": "NaYO2", "space_group": "R-3m", "property": "band gap", "method": {"name": "HSE06, without phonons or spin–orbit coupling, but for the values that name the coupling", "program": "dft"}, "notes": ["HSE06's band edges were sought on its k-mesh, at points where the ground state's bands lie at or near their edges, and where its own levels pointed to a narrower gap. So a place that symmetry doesn't fix is usually taken from those bands, and is only rough.", "Coordinates of k are in the reciprocal axes of the conventional cell."], "caution": "The crystal's structure or ground state is in some doubt; see the notes after the results.", "values": {"band_gap_eV": 6.02, "gap_type": "indirect, but nearly direct", "valence_top_at": "near k = (0.12, 0.11, 0.02)", "conduction_bottom_at": "Γ", "least_direct_gap_eV": 6.03, "least_direct_gap_at": "Γ", "band_gap_with_spin_orbit_eV": 6.0}, "structure": {"cell": {"a": 3.402, "c": 16.491}, "sites": [["Na", "3a", 0, 0, 0], ["Y", "3b", 0, 0, 0.5], ["O", "6c", 0, 0, 0.2377]], "relaxed_in": "r²SCAN", "starting_structure": "a calculated one from the Alexandria database"}, "ground_state": {"method": "r²SCAN", "program": "dft", "energy_above_hull_meV_per_atom": 10, "band_gap_eV": 5.16, "magnetic_order": "none"}, "notes_on_the_results": {"notes": ["The gap with spin–orbit coupling is HSE06's, less the 0.02 eV that the coupling takes from the gap in r²SCAN on this structure.", "The remaining notes are on the crystal's structure and ground state.", "The crystal lies 10 meV per atom above another structure of this formula, a measured one (COD 2106965) in space group C2/c."], "on_the_method": {"known_error": "In our tests on 19 crystals other than halides to which it gave over 6 eV, HSE06 missed the measured gap, mostly an edge of absorption, by 0.65 eV on average, and was usually too narrow."}}, "run_times": {"this_property": ["HSE06 single point with band energies (4 atoms, 108 k-points, bands at 3 k-points): 3 s on 16 vCPUs (AMD EPYC).", "r²SCAN+SOC single point with band energies (4 atoms, 196 k-points, with a search for the band edges over many further k-points): 10 s on 4 vCPUs (Intel Xeon).", "Together these used 88 vCPU-seconds.", "Of these, the runs added for a study of the band edges with spin–orbit coupling (methods run: r²SCAN+SOC) used 40 vCPU-seconds.", "A calculation may also rest on runs that weren't added for it."]}}